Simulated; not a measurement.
{"formula": "BaNi2Ge2", "space_group": "C2/m", "property": "Bader charges", "method": {"name": "r²SCAN, with Bader's analysis of the density", "program": "our DFT code", "known_error": "In our tests on over 100 crystals, our DFT code's and VASP's mean charges of an element differed by 0.01 e in the median, and by about 0.3 e at most, in perchlorates, where our DFT code's match a calculation with all the electrons."}, "notes": ["A Bader charge is not an oxidation state: in a salt it's usually smaller, and in an alloy it also counts how the atoms share the space.", "Our own script averages the atoms' charges, and gives any maximum of the density on a bond between two like atoms of a non-metal or metalloid to those atoms.", "Electrons between the atoms, as in an electride, count as an atom's unless the density has a maximum there."], "values": {"mean_charges_e": {"Ba": 1.29, "Ni": -0.3, "Ge": -0.35}, "mean_basin_volumes_Å3": {"Ba": 27.4, "Ni": 15.2, "Ge": 22.5}}, "structure": {"cell": {"a": 5.531, "b": 6.527, "c": 6.13, "beta": 111.83}, "sites": [["Ba", "2a", 0, 0, 0], ["Ni", "4h", 0, 0.2035, 0.5], ["Ge", "4i", 0.3668, 0, 0.6485]], "relaxed_in": "r²SCAN", "starting_structure": "a calculated one from the Alexandria database"}, "ground_state": {"method": "r²SCAN", "program": "our DFT code", "energy_above_hull_meV_per_atom": 0, "magnetic_order": "none"}, "run_times": {"this_property": ["Our DFT code, r²SCAN single point with Bader charges (5 atoms, 896 k-points): 44 s on 4 vCPUs (Intel Xeon)."]}}